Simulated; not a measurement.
{"molecule": "Mo(C4H6)(CO)4", "what": "The cross section and rate for the ionisation of (butadiene)tetracarbonylmolybdenum by electrons, with its polarisability, in the gas", "formula": "C8H6MoO4", "ligands": {"C4H6": "butadiene", "CO": "carbonyl"}, "about": "Each species is calculated as one molecule in vacuum, in its lowest form found. Molecules are chosen to fill series, and some have never been made.", "series": ["The ions of Mo(CO)4L (L neutral), in the gas", "The ions of Mo(C4H6)(CO)ₙ, in the gas"], "method": {"structure": "The lowest form found of the neutral, a singlet, from starts that the learned potential OrbMol-v2 proposed. It was relaxed in ωB97X-D3(BJ), in PySCF.", "cross_section": "The binary-encounter-Bethe (BEB) model of Kim and Rudd (Phys. Rev. A 50, 3954), a formula with no fitted constant, on the binding and kinetic energies of Hartree–Fock orbitals from PySCF 2.15.1. Those are in def2-TZVP. The level with the largest share (93%) of the orbital that ωB97X-D3(BJ)'s ion lacks is moved to ωB97M-V's vertical ionisation energy, as is any that lies above that, and the others keep Hartree–Fock's energies, which are often too deep. The rates depend strongly on those levels, so they're rougher than the peak. It's the total over all the ions that a collision gives, but leaves out excitation followed by autoionisation. Orbitals of like energies are listed together. Atoms beyond Ne have that basis uncontracted, and SBKJC core potentials, after Huo and Kim (Chem. Phys. Lett. 319, 576). Ionisation from those cores is left out.", "on_G₀W₀'s_levels": "The same sum, on ωB97X-D3(BJ)'s orbitals in that basis, with their binding energies from PySCF's G₀W₀ (density-fitted, by analytic continuation), and with no level moved. Each estimates a band of the photoelectron spectrum, without spin–orbit coupling, though beyond about 20 eV a real band often breaks up into satellites. Levels that DFT puts deeper than 40 eV only keep DFT's energies, and are marked so. A level's make-up is Löwdin's, in the free atoms' orbitals.", "dipole_and_polarisability": "ωB97M-V without its VV10 term, in PySCF, with all electrons in x2c-TZVPPall and diffuse functions. The polarisability is the electronic part alone, from the dipole in small static fields."}, "checks_against_measurements": ["On 1 measured peak cross section of a transition metal's compound, BEB on Hartree–Fock's levels is off by 0.30 Å² (2.0%), but that is too few to judge. BEB on G₀W₀'s levels is off by 9.7%.", "The rates, and the cross sections away from the peak, aren't checked.", "On 23 measured first photoelectron bands of transition metals' compounds (mostly closed shells), G₀W₀ is off by a mean of 0.25 eV (2.6%) and at most 0.7 eV, which passes the limit of 5% that was set beforehand. Their deeper levels aren't checked.", "On 16 measured polarisabilities (of hydrides, halides, three metallocenes and OsO4), ωB97M-V is off by a mean of 0.31 Å³ (3.6%), which passes the limit of 6% that was set beforehand, as do its trends. It had no case like this one, so this counts as unchecked."], "vertical_ionisation_energy_eV": {"ωB97M-V": 7.49, "PBE0-D3(BJ)": 7.7, "r²SCAN-D4": 7.78, "B2GP-PLYP-D3(BJ)": 7.81}, "Hartree–Fock_orbitals_[binding_eV,kinetic_eV,electrons]": [[8.3, 44.3, 2, "moved to the ionisation energy"], [8.6, 39.5, 2], [8.6, 44.1, 2], [10.5, 30.8, 2], [13.0, 31.5, 2], [14.9, 32.7, 4], [15.8, 52.5, 2], [16.0, 35.2, 2], [16.6, 48.6, 4], [17.0, 51.9, 8], [17.4, 49.0, 4], [17.6, 49.6, 4], [17.9, 42.4, 2], [18.7, 48.2, 2], [19.2, 26.4, 2], [20.5, 34.1, 2], [21.6, 69.5, 6], [22.3, 62.7, 2], [24.1, 35.6, 2], [27.5, 40.4, 2], [30.8, 39.5, 2], [40.8, 77.4, 8], [50.0, 49.1, 6], [81.2, 32.6, 2], [308.1, 436.1, 16], [561.8, 794.4, 8]], "BEB_cross_section_Å²": {"8 eV": 0.103, "10 eV": 0.969, "12 eV": 2.18, "15 eV": 3.96, "20 eV": 7.91, "30 eV": 15.4, "50 eV": 22.2, "70 eV": 24.2, "100 eV": 24.2, "200 eV": 20.1, "500 eV": 12.2, "1000 eV": 7.49}, "its_peak": {"eV": 84, "Å²": 24.5}, "BEB_rate_coefficient_for_Maxwellian_electrons_m³_per_s": {"kT = 2 eV": {"value": 1.1e-15, "with_the_methods'_highest_and_lowest_ionisation_energies": [1e-15, 1.1e-15]}, "kT = 3 eV": {"value": 6.5e-15, "with_the_methods'_highest_and_lowest_ionisation_energies": [6.1e-15, 6.5e-15]}, "kT = 5 eV": {"value": 3.4e-14, "with_the_methods'_highest_and_lowest_ionisation_energies": [3.3e-14, 3.4e-14]}, "kT = 10 eV": {"value": 1.6e-13, "with_the_methods'_highest_and_lowest_ionisation_energies": [1.6e-13, 1.6e-13]}}, "on_G₀W₀'s_levels": {"G₀W₀_levels_[binding_eV,kinetic_eV,electrons,make-up]": [[7.5, 47.5, 2, "64% Mo 4d"], [8.0, 46.8, 2, "63% Mo 4d, 20% O 2p"], [8.3, 41.1, 2, "49% Mo 4d, 35% C 2p"], [10.0, 33.2, 2, "81% C 2p"], [12.0, 33.8, 2, "76% C 2p"], [13.5, 34.1, 4, "63% C 2p, 30% H 1s"], [13.6, 53.5, 2, "37% C 2s, 28% O 2p"], [14.2, 39.3, 2, "53% C 2p"], [14.3, 48.3, 2, "36% C 2p, 20% C 2s"], [14.7, 47.4, 2, "33% C 2p, 30% O 2p"], [15.2, 53.2, 8, "63% O 2p, 31% C 2p"], [15.3, 46.7, 2, "47% O 2p, 40% C 2p"], [15.7, 50.2, 6, "56% O 2p, 34% C 2p"], [16.0, 48.5, 4, "40% O 2p, 35% C 2p"], [17.3, 27.1, 2, "65% C 2p, 23% H 1s"], [18.2, 37.9, 2, "34% C 2p, 30% H 1s"], [18.4, 68.1, 6, "51% O 2p"], [18.9, 60.1, 2, "35% O 2p, 27% C 2s"], [21.0, 36.3, 2, "37% C 2s, 34% C 2p"], [23.5, 41.3, 2, "56% C 2s, 21% C 2p"], [26.0, 40.2, 2, "66% C 2s"], [34.3, 78.6, 8, "57% O 2s"], [44.7, 49.3, 6, "96% Mo 4p", "DFT's"], [71.7, 33.0, 2, "93% Mo 4s", "DFT's"], [281.7, 435.4, 16, "99% C 1s", "DFT's"], [525.1, 793.7, 8, "100% O 1s", "DFT's"]], "BEB_cross_section_Å²": {"8 eV": 0.103, "10 eV": 1.18, "12 eV": 2.5, "15 eV": 4.74, "20 eV": 10.4, "30 eV": 19.1, "50 eV": 26.6, "70 eV": 28.6, "100 eV": 28.3, "200 eV": 23.1, "500 eV": 13.9, "1000 eV": 8.5}, "its_peak": {"eV": 80, "Å²": 28.7}, "BEB_rate_coefficient_for_Maxwellian_electrons_m³_per_s": {"kT = 2 eV": 1.4e-15, "kT = 3 eV": 8e-15, "kT = 5 eV": 4.2e-14, "kT = 10 eV": 2e-13}, "agreement": "Its first level, at 7.50 eV, is within 1% of ωB97M-V's vertical ionisation energy. Its peak is 17% above that on Hartree–Fock's levels, and its rate at kT = 3 eV is 24% above theirs."}, "in_ωB97M-V": {"dipole_moment_D": 3.01, "mean_polarisability_Å³": 22.7}, "atoms_in_ωB97X-D3(BJ)_Å": "Mo 0.000 0.000 0.000; C 0.430 2.327 -0.275; C -0.218 2.068 0.936; C 0.375 1.182 1.914; C 1.607 0.570 1.665; H 1.519 2.389 -0.322; H -0.106 2.882 -1.048; H -1.236 2.425 1.108; H -0.216 0.902 2.789; H 2.387 1.091 1.108; H 1.958 -0.201 2.355; C -1.836 -0.346 0.804; O -2.878 -0.611 1.196; C 1.705 -0.127 -1.157; O 2.630 -0.228 -1.815; C -1.007 -0.101 -1.734; O -1.579 -0.108 -2.727; C 0.251 -1.966 0.320; O 0.426 -3.076 0.543", "run_times": ["ωB97X-D3(BJ) relaxations of a neutral species, with its vibrations, and its single points in four functionals and with spin–orbit coupling, and its ions at that structure, its Hartree–Fock orbitals and its dipole in small fields, in PySCF (19 atoms): 2,561 s on 16 vCPUs (AMD EPYC).", "ωB97X-D3(BJ) single points of a neutral and its cation, with the neutral's Hartree–Fock orbitals and G0W0 levels, in PySCF (19 atoms): 339 s on 16 vCPUs (AMD EPYC)."]}